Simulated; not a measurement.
{"material": "amorphous Hf₀.₅Y₀.₅O₁.₀₇N₀.₄₆ on 4H-SiC", "family": "amorphous insulators on GaN and silicon carbide", "design": {"channel": "4H-SiC", "host": "Hf", "guest": "Y", "share": 0.5, "nitrogen": 0.3}, "what": "one cell of amorphous Hf₀.₅Y₀.₅O₁.₀₇N₀.₄₆", "formula": "Hf20Y20N18O43", "method": "Quenched from the melt with the learned potential PET-MAD, which also gave the vibrations, and relaxed with its cell in r²SCAN (our DFT code). The gap with vibrations is from one snapshot, so its difference from the gap at rest is noisy. A gap is at Γ. It passes over one filled level for every 20 anions, and up to as many empty ones that are spread over fewer than ten atoms. The optical permittivity is from r²SCAN in VASP.", "check_against_measurements": {"summary": "Barriers for holes were compared with 18 photoemission values from three groups, mostly of simple oxides on GaN. A change of insulator within one group's values was 0.63 eV off, against 1.03 eV for predicting no change, but among the metal oxides alone it was hardly better than predicting no change. Barriers for electrons failed the same check (1.6 eV off, no better than no change), and oxynitrides, the interface's own dipole and the other properties are unchecked.", "properties": {"barrier for holes": {"bar": "missed, with an error in a change of 0.63 eV, where 0.5 was allowed and predicting no change gives 1.03", "least_change_taken_as_resolved": "0.65 eV"}}, "failed": {"barrier for electrons": "an error in a change of 1.63 eV, against a bar of 0.50 and 1.60 for predicting no change"}}, "known_limit": "Against 12 measured cases on GaN and SiC, ten of this method's conduction edges were within about 0.8 eV, as often high as low. MgO's was about 3 eV too low, and that of an oxide of Al and Ti 1.5 eV too high. So a change in the barrier for electrons between insulators was no better than predicting none.", "caveats": ["By our own rule, a cell is partly crystallised if its cations' strongest Bragg peak is over half a perfect crystal's. Glassy ones have 0.15 to 0.4 of it, and some lie between.", "The hybrid's gaps of these glasses can miss those of real films by about 2 eV either way. Silica's is 9.9 eV against a measured 8.9 (Afanas'ev and Stesmans, 2000), and MgO's barriers on GaN are 2.3 eV for holes and 0.1 for electrons, against a measured 1.2 and 2.8 (Supardan and colleagues, 2019)."], "quench_ps": 13.8, "partly_crystallised": false, "density_g_cm3": 7.17, "optical_permittivity_zz": 4.649, "gap_ev": {"r2scan": 3.112, "hse06": 3.893, "dielectric_dependent_pbe0": 4.359, "dielectric_dependent_pbe0_with_vibrations": 4.223}, "cations": {"Hf": {"anions_around": 5.7, "median_bond_angstrom": 2.117}, "Y": {"anions_around": 6.2, "median_bond_angstrom": 2.321}}, "largest_force_left_ev_angstrom": 0.029, "structure_from_learned_potential": {"lattice_angstrom": [[11.297, 0.0, 0.0], [0.0, 11.297, 0.0], [0.0, 0.0, 11.297]], "sites_fractional": [["Hf", 0.5467, 0.2344, 0.5169], ["Y", 0.8296, 0.8784, 0.8435], ["Y", 0.1651, 0.8952, 0.051], ["N", 0.0794, 0.514, 0.2285], ["Y", 0.7971, 0.8766, 0.5387], ["O", 0.4581, 0.6819, 0.9403], ["N", 0.4308, 0.1398, 0.6166], ["Hf", 0.0812, 0.1444, 0.817], ["O", 0.512, 0.4275, 0.5236], ["Y", 0.3861, 0.7381, 0.7533], ["O", 0.9029, 0.0632, 0.2086], ["Hf", 0.7906, 0.3858, 0.5274], ["O", 0.9607, 0.0067, 0.7732], ["N", 0.1885, 0.7792, 0.6751], ["N", 0.3933, 0.6936, 0.5571], ["Hf", 0.2983, 0.621, 0.9966], ["O", 0.6494, 0.1118, 0.1747], ["Hf", 0.4677, 0.3977, 0.0415], ["Hf", 0.0745, 0.9163, 0.6505], ["Hf", 0.8618, 0.6155, 0.6744], ["Y", 0.6974, 0.717, 0.2916], ["Y", 0.6105, 0.3951, 0.7643], ["O", 0.8212, 0.4432, 0.7209], ["O", 0.4099, 0.4755, 0.1981], ["O", 0.1756, 0.1889, 0.4319], ["O", 0.4503, 0.2447, 0.3533], ["O", 0.0784, 0.8123, 0.1946], ["Y", 0.1111, 0.3391, 0.3327], ["Hf", 0.0022, 0.3973, 0.744], ["O", 0.4546, 0.2271, 0.0519], ["Y", 0.7794, 0.1637, 0.3408], ["Y", 0.963, 0.5943, 0.395], ["Hf", 0.2623, 0.8098, 0.4921], ["O", 0.6285, 0.7898, 0.4873], ["Y", 0.5254, 0.9423, 0.5701], ["N", 0.3722, 0.9521, 0.4387], ["Hf", 0.0808, 0.4406, 0.0575], ["Hf", 0.6699, 0.2244, 0.0303], ["O", 0.8265, 0.2914, 0.1092], ["Hf", 0.1069, 0.7066, 0.8316], ["O", 0.2609, 0.5756, 0.8081], ["N", 0.275, 0.4381, 0.0165], ["Hf", 0.5642, 0.611, 0.5381], ["O", 0.2729, 0.1943, 0.8762], ["O", 0.6561, 0.8652, 0.9729], ["N", 0.1244, 0.941, 0.4828], ["O", 0.6094, 0.3647, 0.1732], ["Y", 0.6412, 0.6389, 0.9178], ["Y", 0.0057, 0.1597, 0.5321], ["O", 0.1753, 0.3856, 0.6814], ["N", 0.6459, 0.4267, 0.9618], ["N", 0.8039, 0.0858, 0.9785], ["O", 0.6161, 0.1906, 0.8598], ["O", 0.2492, 0.4527, 0.4144], ["Y", 0.2546, 0.5884, 0.2765], ["O", 0.0082, 0.5317, 0.5765], ["O", 0.714, 0.9616, 0.6956], ["Y", 0.2154, 0.5458, 0.5754], ["Hf", 0.2736, 0.0832, 0.5279], ["N", 0.6882, 0.265, 0.6262], ["N", 0.0977, 0.0773, 0.9972], ["O", 0.5655, 0.5913, 0.7249], ["O", 0.1621, 0.6807, 0.4216], ["N", 0.9282, 0.3139, 0.4272], ["O", 0.781, 0.6977, 0.8104], ["O", 0.9295, 0.7946, 0.6627], ["O", 0.6713, 0.6305, 0.1063], ["Y", 0.9549, 0.6898, 0.1088], ["N", 0.0757, 0.3315, 0.8991], ["Hf", 0.9471, 0.1566, 0.0711], ["Hf", 0.5195, 0.4135, 0.3261], ["O", 0.0001, 0.5767, 0.7962], ["Hf", 0.2524, 0.1682, 0.0536], ["N", 0.7612, 0.572, 0.5266], ["Hf", 0.7282, 0.9575, 0.1066], ["O", 0.3259, 0.7232, 0.1395], ["O", 0.9995, 0.8086, 0.9359], ["O", 0.4526, 0.9207, 0.7563], ["Y", 0.4594, 0.8472, 0.0613], ["O", 0.9105, 0.5084, 0.0331], ["O", 0.6781, 0.3306, 0.393], ["Y", 0.9865, 0.92, 0.3282], ["O", 0.1112, 0.2672, 0.1457], ["O", 0.8308, 0.5739, 0.2535], ["O", 0.8275, 0.8312, 0.1703], ["N", 0.9531, 0.2302, 0.7087], ["Y", 0.4401, 0.109, 0.8077], ["O", 0.8835, 0.7716, 0.3949], ["N", 0.332, 0.0118, 0.1023], ["Hf", 0.2606, 0.3825, 0.8402], ["O", 0.609, 0.0796, 0.4349], ["N", 0.8738, 0.0355, 0.458], ["Hf", 0.7584, 0.472, 0.1198], ["O", 0.4355, 0.3704, 0.8448], ["O", 0.5628, 0.5865, 0.3552], ["N", 0.1727, 0.0727, 0.6805], ["Y", 0.4761, 0.0587, 0.2816], ["O", 0.5806, 0.8888, 0.205], ["O", 0.1183, 0.6201, 0.0036], ["Y", 0.7778, 0.1375, 0.7492], ["O", 0.2562, 0.7895, 0.915]]}, "structure_after_r2scan": {"lattice_angstrom": [[11.167, -0.018, 0.07], [-0.018, 11.364, -0.296], [0.07, -0.296, 11.485]], "sites_fractional": [["Hf", 0.5367, 0.2389, 0.5168], ["Y", 0.8196, 0.892, 0.8482], ["Y", 0.1489, 0.9015, 0.0526], ["N", 0.0865, 0.5054, 0.2285], ["Y", 0.7976, 0.8646, 0.544], ["O", 0.4537, 0.6946, 0.9321], ["N", 0.4278, 0.1456, 0.6186], ["Hf", 0.0768, 0.1522, 0.8173], ["O", 0.5071, 0.4294, 0.5138], ["Y", 0.3835, 0.751, 0.7551], ["O", 0.9347, 0.0847, 0.2368], ["Hf", 0.7888, 0.3905, 0.5226], ["O", 0.9521, 0.0154, 0.7785], ["N", 0.1865, 0.7859, 0.6807], ["N", 0.391, 0.6922, 0.5627], ["Hf", 0.2965, 0.6238, 0.9885], ["O", 0.647, 0.1037, 0.1885], ["Hf", 0.4731, 0.3896, 0.0364], ["Hf", 0.0703, 0.9202, 0.6546], ["Hf", 0.8617, 0.62, 0.6732], ["Y", 0.7031, 0.7062, 0.3025], ["Y", 0.6201, 0.4039, 0.769], ["O", 0.8221, 0.4483, 0.7111], ["O", 0.4102, 0.4485, 0.1994], ["O", 0.1802, 0.1835, 0.4313], ["O", 0.4494, 0.2408, 0.3525], ["O", 0.0663, 0.8143, 0.1896], ["Y", 0.1162, 0.3303, 0.33], ["Hf", 0.0068, 0.403, 0.7387], ["O", 0.4703, 0.2139, 0.0288], ["Y", 0.7763, 0.152, 0.3562], ["Y", 0.9684, 0.5883, 0.3904], ["Hf", 0.2613, 0.8069, 0.4967], ["O", 0.6266, 0.7867, 0.4869], ["Y", 0.5255, 0.9467, 0.5728], ["N", 0.3704, 0.9473, 0.4457], ["Hf", 0.0877, 0.4432, 0.0565], ["Hf", 0.6744, 0.2004, 0.0387], ["O", 0.8301, 0.2885, 0.0819], ["Hf", 0.1043, 0.7109, 0.831], ["O", 0.2598, 0.5795, 0.8047], ["N", 0.2881, 0.4452, 0.0068], ["Hf", 0.5601, 0.6083, 0.5383], ["O", 0.2714, 0.1942, 0.8757], ["O", 0.6423, 0.8598, 0.9784], ["N", 0.1211, 0.9351, 0.4895], ["O", 0.619, 0.3548, 0.1636], ["Y", 0.6407, 0.6547, 0.922], ["Y", 0.0089, 0.1632, 0.5322], ["O", 0.1805, 0.3884, 0.6747], ["N", 0.6309, 0.4577, 0.9654], ["N", 0.8024, 0.0581, 0.0078], ["O", 0.6461, 0.1925, 0.861], ["O", 0.2486, 0.4482, 0.4106], ["Y", 0.2664, 0.5776, 0.2732], ["O", 0.0142, 0.5424, 0.574], ["O", 0.7069, 0.958, 0.6949], ["Y", 0.2209, 0.5448, 0.5717], ["Hf", 0.2718, 0.0834, 0.5327], ["N", 0.6838, 0.2717, 0.6179], ["N", 0.0933, 0.0803, 0.9915], ["O", 0.5678, 0.5872, 0.7188], ["O", 0.1703, 0.6773, 0.4157], ["N", 0.9321, 0.3138, 0.4338], ["O", 0.7745, 0.7078, 0.8059], ["O", 0.9285, 0.7973, 0.6681], ["O", 0.7267, 0.6509, 0.0932], ["Y", 0.9394, 0.6947, 0.0968], ["N", 0.0849, 0.3436, 0.8872], ["Hf", 0.9467, 0.1481, 0.0839], ["Hf", 0.5269, 0.403, 0.3216], ["O", 0.9945, 0.5818, 0.7962], ["Hf", 0.2499, 0.1654, 0.0485], ["N", 0.7631, 0.5756, 0.5243], ["Hf", 0.7106, 0.942, 0.1198], ["O", 0.3307, 0.7115, 0.1401], ["O", 0.9894, 0.8101, 0.9383], ["O", 0.4484, 0.9339, 0.754], ["Y", 0.4408, 0.8515, 0.0613], ["O", 0.9182, 0.5025, 0.0333], ["O", 0.6811, 0.3241, 0.3894], ["Y", 0.9852, 0.9166, 0.3337], ["O", 0.1201, 0.2702, 0.138], ["O", 0.8212, 0.5532, 0.2601], ["O", 0.8234, 0.8465, 0.1988], ["N", 0.9535, 0.235, 0.7084], ["Y", 0.4513, 0.1297, 0.8107], ["O", 0.8862, 0.763, 0.3955], ["N", 0.3193, 0.0155, 0.1095], ["Hf", 0.2655, 0.3819, 0.8319], ["O", 0.6022, 0.0799, 0.4381], ["N", 0.8668, 0.033, 0.4798], ["Hf", 0.7602, 0.471, 0.1071], ["O", 0.443, 0.3487, 0.8328], ["O", 0.5599, 0.5797, 0.3518], ["N", 0.1648, 0.0812, 0.679], ["Y", 0.4654, 0.0497, 0.2919], ["O", 0.5593, 0.8847, 0.2081], ["O", 0.1154, 0.6218, 0.002], ["Y", 0.7777, 0.1382, 0.7183], ["O", 0.2502, 0.7962, 0.9217]]}, "run_times": ["r²SCAN and HSE06 on the channel's crystal in our DFT code (8 atoms): 8 s on 16 vCPUs (Intel Xeon).", "melt, quench and vibrations of the glass with PET-MAD, 6 runs (101 atoms): 1,711 to 2,421 s each on 4 vCPUs (AMD EPYC).", "r²SCAN relaxation of the glass in our DFT code, 6 runs (101 atoms): 161 to 929 s each on 16 vCPUs (AMD EPYC, Intel Xeon).", "levels of the glass in our DFT code, once with HSE06 and twice with dielectric-dependent PBE0, 6 runs (101 atoms): 604 to 1,437 s each on 16 vCPUs (AMD EPYC, Intel Xeon).", "melt and quench of the insulator on the channel with PET-MAD, 10 runs (274 atoms): 1,039 to 1,547 s each on 16 vCPUs (AMD EPYC).", "r²SCAN relaxation of the stack in our DFT code, 10 runs (370 atoms): 258 to 1,204 s each on 16 vCPUs (Intel Xeon)."]}